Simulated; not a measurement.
{"formula": "Ca3Cu2Br8", "space_group": "C2/m", "property": "refractive index and optical absorption", "method": {"name": "r²SCAN+rVV10 by independent particles, moved to HSE06's gap, without excitons, local fields, phonons or spin–orbit coupling", "program": "dft", "known_error": "In our tests on 54 crystals with direct gaps over 1.2 eV, it missed the refractive index measured below the gap by 3% on average, while Abbe numbers were about a quarter too high, and absorption near the edge was often only half the measured."}, "notes": ["Local fields would lower the index and the absorption most for light polarised perpendicular to its layers. In our tests on four layered semiconductors, that index less the one within the layers was 0.2 to 0.6 too high, so a large birefringence may be half the real one, and a small one many times too small or of the wrong sign.", "The onsets rest on HSE06's gap, which is too narrow in such halides, and leave out excitons, which lower a real edge and so take back part of that error. In our tests on five, that gap lay from 1.5 eV under the measured edge of absorption to 0.3 above it.", "The remaining notes are on the crystal's structure and ground state.", "r²SCAN binds monovalent Cu in halides too weakly against divalent Cu and the metal, by 0.3 to 0.5 eV for each Cu atom in our tests against measurement. So it makes the real CuCl, CuBr and CuI unstable, and halides with less Cu too stable.", "r²SCAN+rVV10 puts Cu's and Ag's filled d levels too high, so such a compound's gap is typically 1 to 2 eV too narrow, and can close."], "values": {"refractive_index_at_long_wavelengths": 1.83, "electronic_permittivity": 3.35, "refractive_index_at_589_nm": 1.87, "refractive_index_at_589_nm_by_polarisation": {"perpendicular to the bc plane": 1.84, "along c": 1.88, "along b": 1.88}, "birefringence_at_long_wavelengths": 0.039, "birefringence_at_589_nm": 0.039, "abbe_number": 30, "onset_of_direct_absorption_at_1_per_μm_eV": 4.16, "onset_above_band_gap_eV": 0.07, "onset_of_direct_absorption_at_10_per_μm_eV": 4.59, "direct_absorption_at_589_nm_per_μm": 0, "efficiency_of_an_ideal_solar_cell_0.5_μm_thick_by_direct_absorption_percent": 0.0}, "structure": {"cell": {"a": 13.583, "b": 8.284, "c": 7.151, "beta": 110.53}, "sites": [["Ca", "2a", 0, 0, 0], ["Ca", "4h", 0, 0.256, 0.5], ["Cu", "4i", 0.3976, 0, 0.9302], ["Br", "4i", 0.1244, 0, 0.7466], ["Br", "4i", 0.3709, 0, 0.2442], ["Br", "8j", 0.1275, 0.2513, 0.2509]], "relaxed_in": "r²SCAN+rVV10", "starting_structure": "a calculated one from the Alexandria database"}, "ground_state": {"method": "r²SCAN+rVV10", "program": "dft", "energy_above_hull_meV_per_atom": 31, "magnetic_order": "none"}, "notes_on_the_results": {"notes": ["Every transition is moved up by 1.39 eV, which makes the least direct gap 4.11 eV, as in HSE06. The band gap in HSE06 is 4.09 eV, and without phonons nothing is absorbed between the two.", "The transition across r²SCAN+rVV10's least direct gap, at Γ, is weak: its Kane energy 2|p|²/m is 0.55 eV, as a mean over polarisations. That is summed over the 2 transitions within about 0.03 eV of the lowest. The first transition at that point whose mean Kane energy is 1 eV or more lies 1.50 eV higher.", "The polarisations' onsets lie close together: their spread, from where one reaches 1 per μm to where all do, is 0.06 eV.", "Up to 11 eV, the mean ε₂, smoothed by 0.1 eV, has peaks of 1.1 at 4.8 eV, 1.8 at 6.1 eV, 4.4 at 8.0 eV and 5.8 at 9.6 eV."]}, "run_times": {"this_property": ["HSE06 single point with band energies (13 atoms, 30 k-points, bands at 4 k-points): 31 s on 16 vCPUs (Intel Xeon).", "r²SCAN+rVV10 single point with independent-particle optics (13 atoms, 48 k-points, 12-point k-mesh for the optics, 144 bands, k·p interpolation between the k-points): 91 s on 4 vCPUs (Intel Xeon).", "r²SCAN+rVV10 single point with independent-particle optics (13 atoms, 48 k-points, 1 k-point for the optics, 44 empty bands): 45 s on 4 vCPUs (Intel Xeon).", "Together these used 17 vCPU-minutes."]}}